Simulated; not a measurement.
{"title": "In(CH₃)₃(g) → In(CH₃)₂* + CH₃*, at two top atoms that face each other across a trough (bare In and bare P) on InP(110)", "sort": "dissociative adsorption", "process": "epitaxy on InP from the vapour, or its doping, pretreatment or contamination", "equation": "In(CH₃)₃(g) → In(CH₃)₂* + CH₃*", "surface": "InP(110): unreconstructed, and the face of cleavage rather than the usual one of growth. It is clean. The site is two top atoms that face each other across a trough (In and P), which are bare. In the equation, * marks a group on the surface.", "molecules": ["trimethylindium"], "series": [{"series": "dissociative adsorption, as the site changes (reaction: In(CH₃)₃(g) → In(CH₃)₂* + CH₃*; crystal: InP; face: (110); cover of the other sites: none)", "what_changes": "the site", "here": "at two top atoms that face each other across a trough (bare In and bare P)"}, {"series": "dissociative adsorption, as the reaction changes (crystal: InP; face: (110); cover of the other sites: none; at two top atoms that face each other across a trough (bare In and bare P))", "what_changes": "the reaction", "here": "In(CH₃)₃(g) → In(CH₃)₂* + CH₃*"}, {"series": "dissociative adsorption, as the crystal changes (reaction: In(CH₃)₃(g) → In(CH₃)₂* + CH₃*; face: (110); cover of the other sites: none; site: two top atoms that face each other across a trough)", "what_changes": "the crystal", "here": "InP, at two top atoms that face each other across a trough (bare In and bare P)"}], "method": {"slab": "The slab has 5 atomic layers, and was built at the bulk's r²SCAN+rVV10 lattice constants. Its lowest layer is held, as is the underside's ending of H. The top's reconstruction and cover were chosen, and weren't tested against others. For this record DFT relaxed all but the 24 held atoms of the slab's 72 (In₃₀P₃₀H₁₂), in a periodic cell of 12.49 by 11.77 Å at 90° (1.47 nm²) that is 30 Å high. Any DFT that went into making the slab beforehand, as for its lattice constants, was done in our DFT code, another plane-wave PAW code.", "dft": "Plane-wave PAW DFT in VASP 6.6.1, with a cutoff of 500 eV, a 2×2 mesh of k-points shifted from Γ by 0.5 and 0.5 of a step, Gaussian smearing of 0.02 eV and a dipole correction. Each gas is one molecule in a box, at the same cutoff. The PAW datasets are VASP's C_GW_new, H_GW, In_d and P_h, whose projectors are applied in real space on slabs. Structures were converged on r²SCAN+rVV10's own forces, to 0.03 eV/Å unless a doubt says otherwise, by our optimiser, in which a learned potential only chooses the next point. Each energy is then a single point from a fresh start, with its total moment held at a whole number. Where a closed shell on a slab had orbitals that polarise easily, or a narrow gap, a start with opposed moments was tried too, and a triplet if that won, if the gap was narrow or, in r²SCAN+rVV10, if one atom had filled and empty levels close together. A molecule with a small gap was tried at other total moments. Other methods began from r²SCAN+rVV10's moments, and on a slab kept an open shell's total. The lowest state is given, and that search can miss a lower one. The values in HSE06-D3(BJ), rev-vdW-DF2 and RPBE are such single points on r²SCAN+rVV10's structures, and not those methods' own minima or saddles. RPBE has no dispersion term, so can put a state that dispersion binds, as it does a large adsorbed molecule, far too high. Short launches in RPBE start each run, seed its spins, and print the charges of r²SCAN+rVV10's orbitals, which they then hold still. Their energies and forces, of which VASP can warn, aren't used.", "search": "Paths were searched with the potential PET-MAD (PET-MAD-S 1.6, learned from r²SCAN without spin), with D3(BJ) added. From 2 choices of reacting atoms it relaxed 104 poses with the bonds half made, tried to climb from 17 of them to saddles, and drove the bonds from 10 other starts, and found 10 paths, repeats included. The choices were of these sorts: In(CH₃)₂ goes to the In atom and CH₃ to the P atom; In(CH₃)₂ goes to the P atom and CH₃ to the In atom. 2 of the lowest paths were then tried in DFT. The record gives one that runs downhill from the gas if there is one, and otherwise the lowest, preferring those without side reactions. Each saddle has a negative curvature in DFT, and was followed down on both sides. A lower path, or another reaction altogether, may exist. Any barrier between the gas and the path's start wasn't searched for in DFT.", "zero_point_terms": "They are harmonic, from the vibrations of 15 atoms at and around the reacting bonds, with all the others held. Each is for r²SCAN+rVV10's own states, and needn't suit a method whose value is between others. None is given for a value whose free molecule isn't wholly among those atoms. DFT's are from central differences of 0.03 Å, which soften the turning of an X–H, so that a free H₂'s or HF's reads up to about 200i cm⁻¹. "}, "known_errors": ["This sort of step missed our check against measurements. Against 3 measured activation energies of hydrides' and HCl's sticking on Si(001) and Ge(001), with zero-point terms added and the lowest of our mechanisms for each, r²SCAN+rVV10 was off by 0.33 eV on average (98% of their mean size), and too low in each. On the same structures the error was 0.26 eV (77%) in HSE06-D3(BJ), 0.21 eV (62%) in rev-vdW-DF2, 0.19 eV (57%) in RPBE. An apparent activation energy of sticking is only a rough measure of the saddle's energy from the gas. These checks, and any counts of repeated searches, are from calculations in our DFT code, another code. On our DFT code's structures for 81 cases, VASP's barriers and energies differed from that code's by a mean 0.016 eV in r²SCAN+rVV10 (1.4% of their mean size), by 0.009 eV or less in HSE06-D3(BJ) and RPBE (under 1%), and by 0.031 eV in rev-vdW-DF2 (3%). In the 38 quickest of 64 cases that were repeated whole, r²SCAN+rVV10's values differed by a median 0.013 eV (1%). But three of those searches ended with another path or site, and had values up to fourfold, or 1.5 eV, apart.", "In 94 random steps of this kind, a second search with two to four times the tries found a path more than 0.1 eV lower, or one with no barrier, in 6, where barriers averaged 1.0 eV. Six slower ones hadn't ended, and neither search can find a mechanism that wasn't among its routes.", "In our DFT code, a finer k-mesh moved barriers and reaction energies by under 0.01 eV on average (under 1%), and by 0.17 eV at most.", "Energies are electronic ones, extrapolated to no smearing, with no zero-point, thermal or entropy terms and no spin–orbit coupling. They hold for this slab and coverage, and the slab's size wasn't varied for this case."], "doubts": ["Some of these results are doubtful; see the notes after them."], "reacting_bonds": {"site_and_mechanism": "In(CH₃)₂ goes to the P atom and CH₃ to the In atom", "bonds_to_form": ["In73–P10", "C74–In8"], "bonds_to_break": ["In73–C74"]}, "outcome": "One saddle was found on the path.", "values": [{"quantity": "barrier, for a later part of the step", "definition": "The energy of the saddle less that of the path's start.", "eV": {"r²SCAN+rVV10": 0.16, "HSE06-D3(BJ)": 0.16, "rev-vdW-DF2": 0.12, "RPBE": 0.08}}, {"quantity": "saddle's energy from the gas, for a later part of the step", "definition": "The energy of the saddle less that of the reactants apart. It's negative where the saddle lies below the gas's level.", "eV": {"r²SCAN+rVV10": -1.34, "HSE06-D3(BJ)": -1.46, "rev-vdW-DF2": -1.14, "RPBE": -0.13}, "agreement": "The slab's 3 methods with dispersion agree on the sign, and span 0.32 eV, or 24% of r²SCAN+rVV10's value. RPBE, without dispersion, has the same sign as r²SCAN+rVV10."}, {"quantity": "reverse barrier, for a part of the step", "definition": "The energy of the saddle less that of the path's end.", "eV": {"r²SCAN+rVV10": 0.07, "HSE06-D3(BJ)": 0.06, "rev-vdW-DF2": 0.08, "RPBE": 0.07}, "agreement": "The slab's 3 methods with dispersion span 0.02 eV.", "zero_point_term_to_add_eV": {"r²SCAN+rVV10": 0.0}}, {"quantity": "adsorption energy", "definition": "The energy of the adsorbed complex less that of the reactants apart. It's negative where the gas binds, before it reacts. Only places near the reacting sites were searched.", "eV": {"r²SCAN+rVV10": -1.41, "HSE06-D3(BJ)": -1.53, "rev-vdW-DF2": -1.16, "RPBE": -0.09}, "agreement": "The slab's 3 methods with dispersion agree on the sign, and span 0.37 eV, or 26% of r²SCAN+rVV10's value. RPBE, without dispersion, has the same sign as r²SCAN+rVV10."}, {"quantity": "reaction energy", "definition": "The energy of the path's end less that of the reactants apart. It's negative where the step releases energy. The product is the minimum in which this path ends, and may not be the lowest.", "eV": {"r²SCAN+rVV10": -1.41, "HSE06-D3(BJ)": -1.52, "rev-vdW-DF2": -1.22, "RPBE": -0.2}, "agreement": "The slab's 3 methods with dispersion agree on the sign, and span 0.30 eV, or 21% of r²SCAN+rVV10's value. RPBE, without dispersion, has the same sign as r²SCAN+rVV10."}, {"quantity": "reaction energy to the lowest product found", "definition": "The same equation's energy, to the lowest product of a separate search over sites and conformers, which a learned potential proposed and DFT relaxed. No path to that product was calculated. This case's series take this value. Its route or site, before it relaxed: In(CH₃)₂ goes to the P atom and CH₃ to the In atom. In it In8 is bonded to C74, P5, P4 and P20; P10 is bonded to In2, In1, In73 and In22; In73 is bonded to C82, C78 and P10; C74 is bonded to H75, H76, H77 and In8.", "eV": {"r²SCAN+rVV10": -1.5, "HSE06-D3(BJ)": -1.61, "rev-vdW-DF2": -1.26, "RPBE": -0.22}, "agreement": "The slab's 3 methods with dispersion agree on the sign, and span 0.35 eV, or 23% of r²SCAN+rVV10's value. RPBE, without dispersion, has the same sign as r²SCAN+rVV10."}], "notes": ["In the potential, 6 of the 10 paths that were found reached the product with no saddle.", "No rate is given, since the barrier or the vibrations that were calculated don't support one.", "HSE06-D3(BJ)'s exact exchange is on VASP's coarser grid (PRECFOCK = Fast). "], "states": {"about": "All of these are r²SCAN+rVV10's, unless a key names another method. An atom's number is its place in the cell, and a bonded neighbour is any atom within about 1.3 times the sum of the covalent radii, which at a saddle can be a mere contact. Energies count from the surface before the step, with any arriving gas far away. An imaginary wavenumber is from DFT's curvature along a direction that the optimiser's model gave, so its size is roughly a lower limit. Stiff vibrations are the harmonic ones above 1300 cm⁻¹, of the atoms around the reacting bonds alone. A slab's gap and edges are those of the whole thin slab at its k-points, surface states and underside included, so they aren't the material's own. Those points omit Γ, so they can overstate even the slab's gap, and serve only to compare states. Where a molecule has no bound empty level, its LUMO is a state of its box. The dipole is the whole cell's, and is positive where its positive end is on top. Bader's charges are from VASP's smooth valence density, in basins that critic2 found, and in tests lay up to 0.23 e from those of our DFT code (about 6% of Si's, and 10% of H's). ", "in_order": [{"state": "the surface before the step", "is": "a minimum", "bonded_neighbours_Å": {"In8": "P5 2.51, P4 2.51, P20 2.52", "P10": "In1 2.51, In2 2.51, In22 2.57"}, "bader_charges_e": {"In8": 0.84, "P10": -0.79}, "gap_eV": {"r²SCAN+rVV10": 1.96, "HSE06-D3(BJ)": 2.37}, "band_edges_from_the_vacuum_eV": {"r²SCAN+rVV10": {"highest_filled": -5.62, "lowest_empty": -3.66}, "HSE06-D3(BJ)": {"highest_filled": -5.83, "lowest_empty": -3.46}}, "dipole_e_Å": -0.01}, {"state": "the arriving gas", "is": "a molecule of InC₃H₉", "lengths_Å": {"In73–C74": 2.17}, "stiff_vibrations_per_cm": [1445, 1446, 3024, 3104, 3125], "bonded_neighbours_Å": {"In73": "C78 2.17, C82 2.17, C74 2.17", "C74": "H76 1.09, H77 1.09, H75 1.09, In73 2.17"}, "bader_charges_e": {"In73": 1.2, "C74": -0.31}, "homo_lumo_gap_eV": {"r²SCAN+rVV10": 4.73, "HSE06-D3(BJ)": 5.37}}, {"state": "the adsorbed complex", "is": "a minimum off the path, the lowest that was found with the gas whole and none of the step's bonds parted, which may lie at another site", "energy_eV": -1.41, "lengths_Å": {"In73–C74": 2.23, "In73–P4": 2.71, "C74–In1": 2.82}, "stiff_vibrations_per_cm": [1431, 1433, 2981, 3087, 3135], "bonded_neighbours_Å": {"In1": "P12 2.52, P10 2.52, P13 2.55", "P4": "In7 2.52, In8 2.52, In16 2.59, In73 2.71", "In73": "C78 2.16, C82 2.23, C74 2.23, P4 2.71", "C74": "H76 1.09, H77 1.10, H75 1.10, In73 2.23"}, "bader_charges_e": {"In1": 0.92, "P4": -0.93, "In73": 1.19, "C74": -0.41, "sum over the atoms from the gas": -0.06}, "gap_eV": {"r²SCAN+rVV10": 1.99, "HSE06-D3(BJ)": 2.43}, "dipole_e_Å": 0.09, "other_bonds_since_the_reactants": "P4–In73 formed"}, {"state": "the path's start", "is": "a minimum", "energy_eV": -1.5, "lengths_Å": {"In73–P10": 2.6, "C74–In8": 2.23, "In73–C74": 2.76}, "stiff_vibrations_per_cm": [1417, 1427, 2964, 3099, 3154], "bonded_neighbours_Å": {"In8": "C74 2.23, P5 2.55, P4 2.57, P20 2.61", "P10": "In1 2.54, In2 2.54, In73 2.60, In22 2.62", "In73": "C82 2.15, C78 2.17, P10 2.60", "C74": "H76 1.09, H77 1.09, H75 1.10, In8 2.23"}, "bader_charges_e": {"In8": 0.99, "P10": -0.97, "In73": 1.17, "C74": -0.36, "sum over the atoms from the gas": 0.05}, "gap_eV": {"r²SCAN+rVV10": 1.91, "HSE06-D3(BJ)": 2.34}, "dipole_e_Å": 0.38}, {"state": "the saddle", "is": "a saddle", "energy_eV": -1.34, "lengths_Å": {"In73–P10": 2.57, "C74–In8": 2.2, "In73–C74": 3.71}, "angles_deg": {"C74–In73–P10": 81, "In73–C74–In8": 119}, "stiff_vibrations_per_cm": [1429, 1437, 3000, 3090, 3121], "bonded_neighbours_Å": {"In8": "C74 2.20, P5 2.58, P4 2.59, P20 2.62", "P10": "In1 2.54, In2 2.56, In73 2.57, In22 2.61", "In73": "C82 2.15, C78 2.16, P10 2.57", "C74": "H76 1.09, H77 1.09, H75 1.10, In8 2.20"}, "bader_charges_e": {"In8": 0.99, "P10": -0.97, "In73": 1.15, "C74": -0.3, "sum over the atoms from the gas": 0.07}, "gap_eV": {"r²SCAN+rVV10": 1.82, "HSE06-D3(BJ)": 2.26}, "dipole_e_Å": 0.39}, {"state": "the path's end", "is": "a minimum", "energy_eV": -1.41, "lengths_Å": {"In73–P10": 2.72, "C74–In8": 2.19, "In73–C74": 4.54}, "stiff_vibrations_per_cm": [1435, 1436, 3014, 3102, 3122], "bonded_neighbours_Å": {"In8": "C74 2.19, P5 2.59, P4 2.59, P20 2.62", "P10": "In1 2.51, In2 2.57, In22 2.62, In73 2.72", "In73": "C82 2.15, C78 2.16, P10 2.72, P12 2.82", "C74": "H76 1.09, H77 1.09, H75 1.09, In8 2.19"}, "bader_charges_e": {"In8": 0.99, "P10": -0.95, "In73": 1.15, "C74": -0.32, "sum over the atoms from the gas": 0.09}, "gap_eV": {"r²SCAN+rVV10": 1.83, "HSE06-D3(BJ)": 2.26}, "dipole_e_Å": 0.3, "other_bonds_since_the_reactants": "P12–In73 formed"}]}, "structures": {"about": "Positions in Å of the reacting groups and the atoms that hold them, with the vacuum along +z. The slab is periodic in its plane, so two bonded atoms may be printed a cell apart. The minima and saddles are r²SCAN+rVV10's.", "the path's start": "In1 -0.15 11.40 15.25; In2 4.30 11.39 15.29; P4 2.11 4.10 15.99; P5 6.25 4.11 16.00; In8 4.19 5.60 15.80; P10 2.07 10.25 15.72; P12 -2.10 10.04 15.99; P20 4.18 7.18 13.72; In22 2.12 8.66 13.65; In73 1.92 8.95 17.98; C74 3.92 7.14 17.39; H75 3.53 7.92 16.74; H76 4.81 7.50 17.90; H77 3.20 6.71 18.09; C78 0.33 7.49 17.84; H79 0.78 6.49 17.85; H80 -0.39 7.57 18.66; H81 -0.21 7.68 16.90; C82 2.93 10.10 19.49; H83 2.43 11.06 19.62; H84 2.94 9.57 20.45; H85 3.95 10.27 19.17", "the saddle": "In1 -0.12 11.50 15.14; In2 4.32 11.38 15.33; P4 2.11 4.06 15.98; P5 6.19 4.15 16.01; In8 4.12 5.69 15.90; P10 2.03 10.27 15.68; P12 -2.00 10.10 15.97; P20 4.17 7.19 13.75; In22 2.11 8.64 13.64; In73 0.98 9.29 17.80; C74 3.97 7.12 17.57; H75 3.51 8.04 17.20; H76 4.96 7.36 17.96; H77 3.36 6.68 18.37; C78 0.29 7.25 17.63; H79 1.13 6.68 17.23; H80 -0.03 6.82 18.58; H81 -0.56 7.30 16.94; C82 0.99 10.77 19.37; H83 0.52 11.68 18.99; H84 0.44 10.42 20.24; H85 2.02 10.98 19.64", "the path's end": "In1 -0.01 11.57 15.03; In2 4.23 11.32 15.39; P4 2.12 4.06 15.98; P5 6.19 4.13 16.01; In8 4.13 5.69 15.91; P10 1.96 10.20 15.80; P12 -1.94 10.18 15.85; P20 4.16 7.20 13.76; In22 2.09 8.66 13.69; In73 0.10 9.43 17.64; C74 3.99 7.09 17.58; H75 3.43 7.98 17.27; H76 4.98 7.40 17.91; H77 3.46 6.61 18.41; C78 0.04 7.27 17.64; H79 0.98 6.93 17.17; H80 -0.03 6.83 18.64; H81 -0.85 7.00 17.06; C82 0.04 11.00 19.11; H83 -0.30 11.93 18.64; H84 -0.64 10.74 19.91; H85 1.04 11.16 19.51"}, "notes_on_the_results": {"doubts": ["Off the path, the search met a minimum at -1.50 eV in r²SCAN+rVV10, in which bonds have already changed (In73–C78 parted). So there may be an easier way, and no value counts from it.", "At the path's start In73–C74 parted already. No saddle was located for that, and one may lie higher.", "One of the potential's lowest adsorbed complexes reacted as DFT relaxed it, by this step or another, so there may be a way with no barrier, or a deeper well before the saddle.", "At the saddle none of the step's own bonds is clearly forming or breaking: each is either well beyond a bond's length or little changed by the unstable mode, in which H84 moves most. So it's either a very loose saddle or that of another motion on the way, such as a group's turning. Values that rest on it are this path's, and a better path may lie lower."]}, "run_times": ["relaxations with the learned potential PET-MAD and D3(BJ) (72 atoms): 23 s on 8 vCPUs (AMD EPYC).", "search for the step's paths with the learned potential PET-MAD and D3(BJ) (85 atoms): 2,532 s on 16 vCPUs (AMD EPYC).", "r²SCAN+rVV10 relaxation in VASP, with the learned potential PET-MAD choosing the steps, 7 runs (72 to 85 atoms): 1,132 to 6,154 s each on 32 vCPUs (AMD EPYC).", "r²SCAN+rVV10 single point in VASP, after a rough start in RPBE, 10 runs (72 to 85 atoms): 567 to 1,317 s each on 32 vCPUs (AMD EPYC, Intel Xeon).", "r²SCAN+rVV10 relaxation of a molecule in VASP, with the learned potential PET-MAD choosing the steps (13 atoms): 315 s on 8 vCPUs (AMD EPYC).", "r²SCAN+rVV10 single point of a molecule in VASP, after a rough start in RPBE (13 atoms): 185 s on 8 vCPUs (AMD EPYC).", "r²SCAN+rVV10 search for saddles and their ends in VASP, with the learned potential PET-MAD choosing the steps (85 atoms): 26,568 s on 32 vCPUs (AMD EPYC).", "rev-vdW-DF2 single point of a molecule in VASP, after a rough start in RPBE (13 atoms): 73 s on 8 vCPUs (Intel Xeon).", "RPBE single point of a molecule in VASP, after a rough start in RPBE (13 atoms): 42 s on 8 vCPUs (Intel Xeon).", "HSE06-D3(BJ) single point of a molecule in VASP, after a rough start in RPBE (13 atoms): 47 s on 8 vCPUs (AMD EPYC).", "rev-vdW-DF2 single point in VASP, after a rough start in RPBE, 6 runs (72 to 85 atoms): 372 to 965 s each on 32 vCPUs (AMD EPYC, Intel Xeon).", "RPBE single point in VASP, after a rough start in RPBE, 6 runs (72 to 85 atoms): 269 to 448 s each on 32 vCPUs (AMD EPYC, Intel Xeon).", "HSE06-D3(BJ) single point in VASP, after a rough start in RPBE, 6 runs (72 to 85 atoms): 2,814 to 15,080 s each on 32 vCPUs (AMD EPYC, Intel Xeon).", "r²SCAN+rVV10 force constants by finite differences in VASP, 5 runs (72 to 85 atoms): 8,105 to 25,065 s each on 32 vCPUs (AMD EPYC, Intel Xeon).", "r²SCAN+rVV10 force constants by finite differences in VASP (13 atoms): 2,275 s on 8 vCPUs (AMD EPYC).", "search for the lowest product with the learned potential PET-MAD and D3(BJ) (85 atoms): 192 s on 16 vCPUs (Intel Xeon)."]}